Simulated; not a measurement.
{"film": "amorphous Si₂N₂O", "gas": "HF", "bond": "Si–N", "reaction": "Si–N + HF → Si–F + H–N", "method": "Plane-wave PAW DFT in VASP 6.6.1, at Γ, in fixed periodic cells with one molecule and no spin. The learned potential PET-MAD, with D3(BJ), proposed paths from each bond's roomiest sides, chose the bonds that DFT repeats, and chose the optimiser's steps. r²SCAN+rVV10 converged every minimum and saddle on its own forces at 400 eV, and relaxed down both sides of each saddle. Vibrations, and the energies that an outcome or a doubt quotes, are also at those settings. The other energies are single points at those structures, at 600 eV and with harder PAW datasets for most non-metals, in r²SCAN+rVV10, r²SCAN, rev-vdW-DF2 and PBE0-D3(BJ), of which the last three may prefer other structures. The top and the products were also tried as a triplet and with opposed spins, in r²SCAN+rVV10.", "cells": "The film is modelled by 6 periodic cells, with no surface, which were chosen from 32 for a low energy, a wide gap and few dangling bonds. First the learned potential PET-MAD-S 1.6 quenched 1 from the melt at a median of about 60 K/ps, with springs to keep hot anions from pairing; learned NEP potentials quenched 5 from the melt at a median of about 4 K/ps and a chosen density, with springs against gas molecules, and the learned PET-MAD-S 1.6 annealed those. r²SCAN, in an earlier build of our DFT code, then aged each by keeping whichever of over 100 local disturbances lowered it, and r²SCAN+rVV10 relaxed it to zero stress. This record uses 3 of them, with their atoms relaxed again in VASP.", "atoms_in_a_cell": {"N": 44, "O": 22, "Si": 44}, "check_against_measurements": "These reactions missed our check against the literature, which is thin, and covers only H₂O and H₂ at Si–O, Ge–O, Si–Si and Si–N. With zero-point energies, r²SCAN+rVV10's lowest energies of reaction were 0.5 to 1.6 eV under four measured enthalpies, in silica, a sodium silicate and amorphous silicon, with one sign right. That mean error of 1.1 eV, or 530% of their size, misses both our first mark of 35% and the looser 0.3 eV that replaced it. Looking afterwards, we found each measured value between our lowest and typical ones, so these quickly made cells' most strained bonds are probably weaker than those that such measurements see. Only two of three measured orders were right, as H₂ came out harder to free from silicon than from its nitride. Two barriers met their mark of 25% on average, which says little: H₂'s release from silicon was 36% too high, and SiO₂'s typical barrier for H₂O matched a value that a model only extrapolates from the growth of cracks.", "known_errors": "In 14 such reactions of small molecules, all four functionals put the top too low against CCSD(T), by 0.16 to 0.23 eV on average (12 to 18%). So their agreement doesn't bound the error, and a rate may be 10³ to 10⁴ times too high at 25 °C, though tunnelling would raise the true one. Their energies of reaction were 0.03 to 0.05 eV off (4 to 8%). At 26 bonds in films, none of them a sulphide or selenide, our second DFT code agreed in r²SCAN+rVV10 to about 0.01 eV (1 to 2%). So did a 2×2×2 mesh, but for In₂O₃ and silicon's Si–Si, where it was 0.05 to 0.08 eV higher (3 to 13%). The search can miss the molecule's lowest pose near a bond, which leaves a barrier too low. The rest is by the learned potential. In a cell twice as wide, tops moved by 0.05 eV on average (3%) and products by 0.08 eV (13%), mostly down. The choice of random bonds leaves a typical value unsure by about 0.2 eV (11% of a top, and 27% of an energy of reaction), and a lowest value depends on these cells' few most strained bonds. In eight cases of silicon's compounds with no metal, a search with twice the effort moved no lowest or median top or energy of reaction by over 0.07 eV (7% of their mean size).", "definitions": "The molecule H–Y splits across one of the film's bonds M–X, to give M–Y and X–H. Here M is Si, X is N, and Y is the molecule's F. Energies over the free gas include the strain of making room in a cell of fixed volume, which a surface would spare, and which can outweigh the bonds' own energies in a dense film or for a large molecule. The molecule reacts alone, inside the film. A second molecule, a surface, a charge or a radical can lower the barrier greatly. Other reactions, as where H goes to an atom that isn't bonded to M, weren't searched, and may be easier or end lower. These products too may lie lower once they have moved further apart. The top is the path's highest saddle, and the barrier counts from the lowest minimum found before it, which is usually the intact molecule near the bond or bound to M. Its way through the film to that minimum isn't included, and may be the slower step. The potential also proposed other forms of the molecule and of the products near the path's two ends, and the ways between those and the path weren't followed. The energy of reaction is that of the products' lowest form found. Where the film relaxed lower once the gas was taken away, energies count from that. Rates are for one bond, by harmonic transition-state theory, with no tunnelling or back reaction. Only the molecule, M, X and X's own H vibrate, none more softly than 60 cm⁻¹. A prefactor goes with the barrier as given, and so holds the zero-point term. The rate at 1 bar is the rate once there times the chance that a molecule is there, in equilibrium with an ideal gas, and free energies have each gas at 1 bar. The film needn't last at these temperatures.", "search": "The cells have 396 such bonds. The potential searched 24 at random, and 24 more whose tops or products were their cell's lowest in a quicker look at the rest. At the random ones it found a saddle at 14, the molecule splitting at another bond first at 8, products that didn't last at 1 and other bonds reacting too or instead at 1. Those counts aren't DFT's.", "summary_eV": {"the lowest top over the free gas": {"r²SCAN+rVV10": -0.05, "r²SCAN": 0.14, "rev-vdW-DF2": 0.09, "PBE0-D3(BJ)": 0.1, "note": "Of the 7 bonds studied, the molecule splits at another bond first at 2. By the potential, the molecule splits at another bond first at 8 of 24 random bonds, so it may have easier ways to react. M and X stay bonded."}, "the barrier at the bond with the lowest top": {"r²SCAN+rVV10": 0.39, "r²SCAN": 0.38, "rev-vdW-DF2": 0.38, "PBE0-D3(BJ)": 0.39, "note": "Of the 7 bonds studied, the molecule splits at another bond first at 2. By the potential, the molecule splits at another bond first at 8 of 24 random bonds, so it may have easier ways to react. M and X stay bonded."}, "the lowest energy of reaction": {"r²SCAN+rVV10": -1.53, "r²SCAN": -1.34, "rev-vdW-DF2": -1.26, "PBE0-D3(BJ)": -1.4, "note": "M and X stay bonded."}, "a typical top over the free gas": {"r²SCAN+rVV10": 1.39, "r²SCAN": 1.59, "rev-vdW-DF2": 1.46, "PBE0-D3(BJ)": 1.53, "note": "It's over 3 bonds. The potential found a path of this reaction's own at only 14 of 24 random bonds. M and X stay bonded at 1 of them."}, "a typical barrier": {"r²SCAN+rVV10": 1.89, "r²SCAN": 1.89, "rev-vdW-DF2": 1.86, "PBE0-D3(BJ)": 1.88, "note": "It's over 3 bonds. The potential found a path of this reaction's own at only 14 of 24 random bonds. M and X stay bonded at 1 of them."}, "a typical energy of reaction": {"r²SCAN+rVV10": 0.18, "r²SCAN": 0.36, "rev-vdW-DF2": 0.4, "PBE0-D3(BJ)": 0.28, "note": "It's over 3 bonds. The potential found a path of this reaction's own at only 14 of 24 random bonds. M and X stay bonded at 1 of them."}}, "methods_agree_on": {"the sign of the lowest energy of reaction": true, "the sign of a typical energy of reaction": true, "the order of the bonds' tops": true, "the order of their energies of reaction": true}, "bonds": [{"cell": 1, "atoms_M_and_X": [78, 21], "chosen_for": "a low top", "outcome": "The path has one saddle. M and X stay bonded in the products.", "over_the_free_gas_and_the_bare_film_eV": {"before the top": {"r²SCAN+rVV10": -0.43, "r²SCAN": -0.23, "rev-vdW-DF2": -0.29, "PBE0-D3(BJ)": -0.29}, "top": {"r²SCAN+rVV10": -0.05, "r²SCAN": 0.14, "rev-vdW-DF2": 0.09, "PBE0-D3(BJ)": 0.1}, "products": {"r²SCAN+rVV10": -0.27, "r²SCAN": -0.08, "rev-vdW-DF2": -0.09, "PBE0-D3(BJ)": -0.15}}, "barrier_eV": {"r²SCAN+rVV10": 0.39, "r²SCAN": 0.38, "rev-vdW-DF2": 0.38, "PBE0-D3(BJ)": 0.39}, "r²SCAN+rVV10": {"zero-point_energies_to_add_eV": {"before the top": 0.07, "top": 0.03, "products": 0.13}, "top's_imaginary_wavenumber_with_the_rest_of_the_film_held_per_cm": 100, "bare_film": {"M's_neighbours_Å": "N 1.72, N 1.75, N 1.77, N 1.77", "X's_neighbours_Å": "Si 1.75, Si 1.81, Si 1.83", "angles_at_X_from_M_degrees": [115, 154], "distances_Å": {"M–X": 1.75}, "Bader_charges": {"M": 3.1, "X": -2.28}, "gap_at_Γ_eV": {"r²SCAN+rVV10": 4.11, "PBE0-D3(BJ)": 5.91}}, "before the top": {"distances_Å": {"M–X": 1.79, "M–Y": 2.99, "Y–H": 0.98, "X–H": 1.63}, "Bader_charges": {"M": 3.1, "X": -2.25, "Y": -0.8, "H": 0.71}, "Y's_neighbours_Å": "H 0.98", "gap_at_Γ_eV": {"r²SCAN+rVV10": 4.26, "PBE0-D3(BJ)": 6.07}}, "top": {"distances_Å": {"M–X": 1.89, "M–Y": 2.37, "Y–H": 1.37, "X–H": 1.12}, "Bader_charges": {"M": 3.09, "X": -2.13, "Y": -0.81, "H": 0.58}, "gap_at_Γ_eV": {"r²SCAN+rVV10": 4.2, "PBE0-D3(BJ)": 6.01}}, "products": {"distances_Å": {"M–X": 1.96, "M–Y": 1.82, "Y–H": 1.75, "X–H": 1.03}, "Bader_charges": {"M": 3.12, "X": -2.02, "Y": -0.87, "H": 0.5}, "Y's_neighbours_Å": "Si 1.82", "gap_at_Γ_eV": {"r²SCAN+rVV10": 3.99, "PBE0-D3(BJ)": 5.79}}, "atoms_about_M_at_the_top_Å": "Si(M) 0.00 0.00 0.00; N -0.95 -0.56 -1.30; N -0.53 -0.47 1.59; N -0.49 1.69 -0.13; N(X) 1.87 -0.30 0.14; H(H) 1.60 -1.38 0.00; F(Y) 0.59 -2.29 -0.13; Si -0.18 0.63 2.82; Si -2.31 -1.47 -0.96; N 0.26 1.17 -2.71; Si -0.63 2.33 -1.75; Si 2.52 0.02 1.85; Si 3.63 0.20 -0.33; N 3.67 1.05 1.16; Si -1.64 -3.75 0.62; N 3.29 -1.44 2.37; O -0.37 -4.61 0.03; O 3.41 -3.28 -1.16; N 0.74 -4.21 -2.36", "rates": {"25 °C": {"log10_prefactor_per_s": 12.8, "log10_rate_once_there_per_s": 6.3, "log10_rate_at_1_bar_per_s": 5.8, "its_range_over_the_methods": [2.7, 5.8], "free_energy_of_reaction_eV": 0.28}, "400 °C": {"log10_prefactor_per_s": 12.5, "log10_rate_once_there_per_s": 9.6, "log10_rate_at_1_bar_per_s": 5.5, "its_range_over_the_methods": [4.1, 5.5], "free_energy_of_reaction_eV": 0.87}, "900 °C": {"log10_prefactor_per_s": 12.4, "log10_rate_once_there_per_s": 10.7, "log10_rate_at_1_bar_per_s": 5.5, "its_range_over_the_methods": [4.7, 5.5], "free_energy_of_reaction_eV": 1.64}}}}, {"cell": 1, "atoms_M_and_X": [80, 40], "chosen_for": "being typical", "outcome": "The path has 3 saddles.", "over_the_free_gas_and_the_bare_film_eV": {"before the top": {"r²SCAN+rVV10": -0.61, "r²SCAN": -0.42, "rev-vdW-DF2": -0.52, "PBE0-D3(BJ)": -0.47}, "top": {"r²SCAN+rVV10": 1.45, "r²SCAN": 1.64, "rev-vdW-DF2": 1.55, "PBE0-D3(BJ)": 1.57}, "products": {"r²SCAN+rVV10": 0.52, "r²SCAN": 0.69, "rev-vdW-DF2": 0.76, "PBE0-D3(BJ)": 0.61}}, "barrier_eV": {"r²SCAN+rVV10": 2.06, "r²SCAN": 2.06, "rev-vdW-DF2": 2.07, "PBE0-D3(BJ)": 2.04}, "r²SCAN+rVV10": {"zero-point_energies_to_add_eV": {"before the top": 0.07, "top": -0.01, "products": 0.12}, "top's_imaginary_wavenumber_with_the_rest_of_the_film_held_per_cm": 711, "each_step's_start,_saddle_and_end_over_the_path's_start,_at_the_search's_settings,_eV": [[0.0, 2.03, 1.04], [1.04, 1.74, 1.23], [1.23, 1.26, 1.11]], "bare_film": {"M's_neighbours_Å": "O 1.65, N 1.74, N 1.75, N 1.75", "X's_neighbours_Å": "Si 1.75, Si 1.76, Si 1.85", "angles_at_X_from_M_degrees": [87, 134], "distances_Å": {"M–X": 1.75}, "Bader_charges": {"M": 3.13, "X": -2.26}, "gap_at_Γ_eV": {"r²SCAN+rVV10": 4.11, "PBE0-D3(BJ)": 5.91}}, "before the top": {"distances_Å": {"M–X": 1.75, "M–Y": 4.37, "Y–H": 0.96, "X–H": 5.55}, "Bader_charges": {"M": 3.13, "X": -2.26, "Y": -0.8, "H": 0.75}, "Y's_neighbours_Å": "H 0.96", "gap_at_Γ_eV": {"r²SCAN+rVV10": 4.12, "PBE0-D3(BJ)": 5.92}}, "top": {"distances_Å": {"M–X": 1.8, "M–Y": 2.57, "Y–H": 1.14, "X–H": 1.41}, "Bader_charges": {"M": 3.12, "X": -2.16, "Y": -0.8, "H": 0.61}, "other_bonds_changed": {"made": {"Si–F(Y)": 1}}, "gap_at_Γ_eV": {"r²SCAN+rVV10": 4.19, "PBE0-D3(BJ)": 5.99}}, "products": {"distances_Å": {"M–X": 2.93, "M–Y": 1.67, "Y–H": 3.78, "X–H": 1.03}, "Bader_charges": {"M": 3.18, "X": -1.97, "Y": -0.86, "H": 0.46}, "Y's_neighbours_Å": "Si 1.67", "other_bonds_changed": {"made": {"O–Si(M)": 1}}, "gap_at_Γ_eV": {"r²SCAN+rVV10": 4.22, "PBE0-D3(BJ)": 6.0}}, "atoms_about_M_at_the_top_Å": "Si(M) 0.00 0.00 0.00; O 0.07 0.06 -1.65; N -1.22 1.02 0.65; N -0.22 -1.44 0.96; N(X) 1.76 -0.02 0.39; H(H) 1.73 -1.09 -0.53; Si 1.33 -1.44 1.62; F(Y) 1.25 -2.05 -0.92; O -2.35 0.06 -1.48; Si -1.21 0.49 -2.56; Si -2.68 0.15 1.16; Si 3.10 1.20 0.08; O 1.50 -0.87 3.13; N 1.82 -3.11 1.47; O 2.69 -1.14 -2.59; O 4.26 0.48 -0.87; Si 1.89 -3.94 -0.19; N 4.24 1.20 1.42; N 3.33 -3.28 -0.78; N 0.96 -4.36 -1.71; Si 3.40 -2.57 -2.31", "rates": {"25 °C": {"log10_prefactor_per_s": 13.3, "log10_rate_once_there_per_s": -21.5, "log10_rate_at_1_bar_per_s": -21.5, "its_range_over_the_methods": [-22.1, -21.3], "free_energy_of_reaction_eV": 1.06}, "400 °C": {"log10_prefactor_per_s": 12.5, "log10_rate_once_there_per_s": -2.9, "log10_rate_at_1_bar_per_s": -5.6, "its_range_over_the_methods": [-7.0, -5.6], "free_energy_of_reaction_eV": 1.65}, "900 °C": {"log10_prefactor_per_s": 12.2, "log10_rate_once_there_per_s": 3.3, "log10_rate_at_1_bar_per_s": -0.9, "its_range_over_the_methods": [-1.7, -0.9], "free_energy_of_reaction_eV": 2.41}}}}, {"cell": 1, "atoms_M_and_X": [105, 41], "chosen_for": "being typical", "outcome": "The path has one saddle. The barrier counts from another minimum of the molecule's, which lies 0.08 eV under the path's start. That minimum was found close by in another search, which may not be among these runs. With the rest of the film held, the reacting atoms have no unstable vibration at the top, so their softest stands in for it, and any rate is rougher.", "over_the_free_gas_and_the_bare_film_eV": {"before the top": {"r²SCAN+rVV10": -0.45, "r²SCAN": -0.24, "rev-vdW-DF2": -0.33, "PBE0-D3(BJ)": -0.3}, "top": {"r²SCAN+rVV10": 1.23, "r²SCAN": 1.44, "rev-vdW-DF2": 1.25, "PBE0-D3(BJ)": 1.44}, "products": {"r²SCAN+rVV10": -0.13, "r²SCAN": 0.06, "rev-vdW-DF2": 0.08, "PBE0-D3(BJ)": 0.0}}, "barrier_eV": {"r²SCAN+rVV10": 1.69, "r²SCAN": 1.68, "rev-vdW-DF2": 1.59, "PBE0-D3(BJ)": 1.73}, "r²SCAN+rVV10": {"zero-point_energies_to_add_eV": {"before the top": 0.08, "top": 0.03, "products": 0.14}, "bare_film": {"M's_neighbours_Å": "O 1.61, O 1.63, N 1.75, N 1.75", "X's_neighbours_Å": "Si 1.75, Si 1.76, Si 1.79", "angles_at_X_from_M_degrees": [131, 132], "distances_Å": {"M–X": 1.75}, "Bader_charges": {"M": 3.18, "X": -2.27}, "gap_at_Γ_eV": {"r²SCAN+rVV10": 4.11, "PBE0-D3(BJ)": 5.91}}, "before the top": {"distances_Å": {"M–X": 1.75, "M–Y": 3.06, "Y–H": 0.96, "X–H": 3.43}, "Bader_charges": {"M": 3.18, "X": -2.27, "Y": -0.81, "H": 0.76}, "Y's_neighbours_Å": "H 0.96", "gap_at_Γ_eV": {"r²SCAN+rVV10": 4.09, "PBE0-D3(BJ)": 5.89}}, "top": {"distances_Å": {"M–X": 1.94, "M–Y": 1.94, "Y–H": 1.3, "X–H": 1.15}, "Bader_charges": {"M": 3.18, "X": -2.1, "Y": -0.81, "H": 0.56}, "gap_at_Γ_eV": {"r²SCAN+rVV10": 4.05, "PBE0-D3(BJ)": 5.84}}, "products": {"distances_Å": {"M–X": 3.21, "M–Y": 1.58, "Y–H": 2.39, "X–H": 1.01}, "Bader_charges": {"M": 3.22, "X": -1.95, "Y": -0.87, "H": 0.43}, "Y's_neighbours_Å": "Si 1.58", "gap_at_Γ_eV": {"r²SCAN+rVV10": 4.17, "PBE0-D3(BJ)": 5.96}}, "atoms_about_M_at_the_top_Å": "Si(M) 0.00 0.00 0.00; O 0.74 1.22 0.78; O 1.14 -1.14 -0.22; N -1.04 -0.89 1.19; N(X) -1.46 0.82 -0.98; F(Y) 0.76 0.81 -1.60; H(H) -0.52 1.08 -1.58; Si -2.04 0.08 2.18; Si 1.51 -2.13 -1.45; Si 2.17 2.03 0.70; O -0.96 -0.38 -3.20; Si -2.27 0.38 -2.57; Si -2.14 2.53 -1.11; O 2.14 -1.18 -2.63; N 2.80 2.72 -0.79; N -0.98 3.69 -1.61; N -2.84 2.01 -2.60", "rates": {"25 °C": {"log10_prefactor_per_s": 13.0, "log10_rate_once_there_per_s": -15.5, "log10_rate_at_1_bar_per_s": -16.0, "its_range_over_the_methods": [-19.4, -16.0], "free_energy_of_reaction_eV": 0.44}, "400 °C": {"log10_prefactor_per_s": 12.5, "log10_rate_once_there_per_s": -0.1, "log10_rate_at_1_bar_per_s": -4.3, "its_range_over_the_methods": [-5.8, -4.3], "free_energy_of_reaction_eV": 1.03}, "900 °C": {"log10_prefactor_per_s": 12.3, "log10_rate_once_there_per_s": 5.1, "log10_rate_at_1_bar_per_s": -0.3, "its_range_over_the_methods": [-1.1, -0.3], "free_energy_of_reaction_eV": 1.8}}}}, {"cell": 1, "atoms_M_and_X": [110, 18], "chosen_for": "being typical", "outcome": "The path has one saddle. The products' lowest form is 0.61 eV under the path's own end. M and X stay bonded in the products.", "over_the_free_gas_and_the_bare_film_eV": {"before the top": {"r²SCAN+rVV10": -0.45, "r²SCAN": -0.24, "rev-vdW-DF2": -0.33, "PBE0-D3(BJ)": -0.3}, "top": {"r²SCAN+rVV10": 1.49, "r²SCAN": 1.68, "rev-vdW-DF2": 1.58, "PBE0-D3(BJ)": 1.58}, "products": {"r²SCAN+rVV10": 0.14, "r²SCAN": 0.32, "rev-vdW-DF2": 0.37, "PBE0-D3(BJ)": 0.23}}, "barrier_eV": {"r²SCAN+rVV10": 1.94, "r²SCAN": 1.92, "rev-vdW-DF2": 1.91, "PBE0-D3(BJ)": 1.87}, "r²SCAN+rVV10": {"zero-point_energies_to_add_eV": {"before the top": 0.08, "top": -0.02, "products": 0.15}, "top's_imaginary_wavenumber_with_the_rest_of_the_film_held_per_cm": 868, "bare_film": {"M's_neighbours_Å": "N 1.69, N 1.74, N 1.75, N 1.83", "X's_neighbours_Å": "Si 1.75, Si 1.80, Si 1.83", "angles_at_X_from_M_degrees": [109, 121], "distances_Å": {"M–X": 1.75}, "Bader_charges": {"M": 3.07, "X": -2.27}, "gap_at_Γ_eV": {"r²SCAN+rVV10": 4.11, "PBE0-D3(BJ)": 5.91}}, "before the top": {"distances_Å": {"M–X": 1.75, "M–Y": 3.89, "Y–H": 0.96, "X–H": 3.99}, "Bader_charges": {"M": 3.07, "X": -2.27, "Y": -0.81, "H": 0.76}, "Y's_neighbours_Å": "H 0.96", "gap_at_Γ_eV": {"r²SCAN+rVV10": 4.09, "PBE0-D3(BJ)": 5.89}}, "top": {"distances_Å": {"M–X": 1.85, "M–Y": 2.03, "Y–H": 1.11, "X–H": 1.41}, "Bader_charges": {"M": 3.1, "X": -2.2, "Y": -0.82, "H": 0.65}, "gap_at_Γ_eV": {"r²SCAN+rVV10": 4.0, "PBE0-D3(BJ)": 5.8}}, "products": {"distances_Å": {"M–X": 1.95, "M–Y": 1.63, "Y–H": 3.25, "X–H": 1.03}, "Bader_charges": {"M": 3.14, "X": -1.97, "Y": -0.88, "H": 0.46}, "Y's_neighbours_Å": "Si 1.63", "gap_at_Γ_eV": {"r²SCAN+rVV10": 3.86, "PBE0-D3(BJ)": 5.66}}, "atoms_about_M_at_the_top_Å": "Si(M) 0.00 0.00 0.00; N 0.71 0.85 -1.28; N 0.38 0.79 1.54; N -1.69 -0.08 0.62; N(X) 1.25 -1.36 0.08; F(Y) -0.81 -1.58 -0.98; H(H) 0.14 -1.96 -0.55; Si -0.92 -0.08 2.20; Si 0.35 2.47 -1.51; Si 0.81 0.14 -2.84; Si 0.59 2.46 1.52; Si 1.36 -1.96 1.78; N -0.18 -1.63 2.68; N -0.81 -0.34 -3.03; Si 2.59 -1.50 -1.23; O 0.11 -3.68 -0.84; O 2.59 -1.23 2.58; O 4.04 -0.86 -0.83; N 1.73 -3.64 1.46; Si 1.61 -3.99 -0.24; Si -1.44 -1.78 -3.71; N 2.83 -3.20 -1.16; O -0.63 -3.13 -3.28; Si -0.93 -4.15 -2.02", "rates": {"25 °C": {"log10_prefactor_per_s": 14.0, "log10_rate_once_there_per_s": -18.7, "log10_rate_at_1_bar_per_s": -19.3, "its_range_over_the_methods": [-22.5, -19.3], "free_energy_of_reaction_eV": 0.71}, "400 °C": {"log10_prefactor_per_s": 13.1, "log10_rate_once_there_per_s": -1.4, "log10_rate_at_1_bar_per_s": -5.6, "its_range_over_the_methods": [-7.1, -5.6], "free_energy_of_reaction_eV": 1.32}, "900 °C": {"log10_prefactor_per_s": 12.8, "log10_rate_once_there_per_s": 4.5, "log10_rate_at_1_bar_per_s": -0.9, "its_range_over_the_methods": [-1.7, -0.9], "free_energy_of_reaction_eV": 2.12}}}}, {"cell": 2, "atoms_M_and_X": [89, 43], "chosen_for": "low products", "outcome": "By the potential, the molecule splits at another bond first, so only these products are given, as DFT relaxed them from the potential's. M and X stay bonded in the products.", "over_the_free_gas_and_the_bare_film_eV": {"products": {"r²SCAN+rVV10": -1.53, "r²SCAN": -1.34, "rev-vdW-DF2": -1.26, "PBE0-D3(BJ)": -1.4}}, "r²SCAN+rVV10": {"zero-point_energies_to_add_eV": {"products": 0.14}, "bare_film": {"M's_neighbours_Å": "O 1.61, O 1.63, N 1.66, N 1.76", "X's_neighbours_Å": "Si 1.72, Si 1.76, Si 1.76", "angles_at_X_from_M_degrees": [116, 130], "distances_Å": {"M–X": 1.76}, "Bader_charges": {"M": 3.2, "X": -2.32}, "gap_at_Γ_eV": {"r²SCAN+rVV10": 3.6, "PBE0-D3(BJ)": 5.38}}, "products": {"distances_Å": {"M–X": 2.18, "M–Y": 1.62, "Y–H": 2.28, "X–H": 1.03}, "Bader_charges": {"M": 3.24, "X": -1.98, "Y": -0.87, "H": 0.45}, "Y's_neighbours_Å": "Si 1.62", "gap_at_Γ_eV": {"r²SCAN+rVV10": 3.88, "PBE0-D3(BJ)": 5.66}}, "atoms_about_M_in_the_products_Å": "Si(M) 0.00 0.00 0.00; F(Y) -0.92 -1.14 -0.70; O 0.14 1.26 -1.03; O 1.43 -0.76 -0.27; N 0.39 0.50 1.57; N(X) -1.99 0.47 0.75; H(H) -2.47 0.44 -0.16; Si 0.45 2.15 2.04; Si -2.87 -0.85 1.50; Si -2.43 2.12 1.19; N -1.84 -2.14 2.10; N 1.01 -3.03 -1.85; O -0.61 -3.69 0.44; N -1.23 2.80 2.28; N -2.64 2.86 -0.27; N -3.87 -1.29 0.15; O -3.28 -0.55 -2.48; N -1.51 -2.57 -3.04; Si -3.63 1.03 -2.81; N -4.02 -0.28 2.68; N -4.20 2.12 1.38; N -4.62 1.80 -1.70", "rates": {"25 °C": {"free_energy_of_reaction_eV": -0.97}, "400 °C": {"free_energy_of_reaction_eV": -0.37}, "900 °C": {"free_energy_of_reaction_eV": 0.41}}}}, {"cell": 2, "atoms_M_and_X": [101, 25], "chosen_for": "a low top", "outcome": "The path has 2 saddles. The barrier counts from another minimum of the molecule's, which lies 0.08 eV under the path's start. M and X stay bonded in the products.", "over_the_free_gas_and_the_bare_film_eV": {"before the top": {"r²SCAN+rVV10": -0.33, "r²SCAN": -0.13, "rev-vdW-DF2": -0.18, "PBE0-D3(BJ)": -0.17}, "top": {"r²SCAN+rVV10": 0.0, "r²SCAN": 0.19, "rev-vdW-DF2": 0.1, "PBE0-D3(BJ)": 0.2}, "products": {"r²SCAN+rVV10": -0.52, "r²SCAN": -0.32, "rev-vdW-DF2": -0.39, "PBE0-D3(BJ)": -0.35}}, "barrier_eV": {"r²SCAN+rVV10": 0.33, "r²SCAN": 0.33, "rev-vdW-DF2": 0.28, "PBE0-D3(BJ)": 0.37}, "r²SCAN+rVV10": {"zero-point_energies_to_add_eV": {"before the top": 0.07, "top": -0.02, "products": 0.12}, "top's_imaginary_wavenumber_with_the_rest_of_the_film_held_per_cm": 274, "each_step's_start,_saddle_and_end_over_the_path's_start,_at_the_search's_settings,_eV": [[0.0, 0.2, 0.0], [0.0, 0.15, -0.27]], "bare_film": {"M's_neighbours_Å": "O 1.60, O 1.62, O 1.63, N 1.73", "X's_neighbours_Å": "Si 1.70, Si 1.73, Si 1.77", "angles_at_X_from_M_degrees": [116, 123], "distances_Å": {"M–X": 1.73}, "Bader_charges": {"M": 3.22, "X": -2.32}, "gap_at_Γ_eV": {"r²SCAN+rVV10": 3.6, "PBE0-D3(BJ)": 5.38}}, "before the top": {"distances_Å": {"M–X": 1.73, "M–Y": 3.32, "Y–H": 1.01, "X–H": 2.64}, "Bader_charges": {"M": 3.23, "X": -2.32, "Y": -0.8, "H": 0.69}, "Y's_neighbours_Å": "H 1.01", "gap_at_Γ_eV": {"r²SCAN+rVV10": 3.7, "PBE0-D3(BJ)": 5.48}}, "top": {"distances_Å": {"M–X": 1.82, "M–Y": 2.64, "Y–H": 1.19, "X–H": 1.27}, "Bader_charges": {"M": 3.22, "X": -2.21, "Y": -0.8, "H": 0.62}, "other_bonds_changed": {"made": {"Si–F(Y)": 1}}, "gap_at_Γ_eV": {"r²SCAN+rVV10": 3.6, "PBE0-D3(BJ)": 5.38}}, "products": {"distances_Å": {"M–X": 1.93, "M–Y": 1.7, "Y–H": 2.06, "X–H": 1.03}, "Bader_charges": {"M": 3.24, "X": -2.04, "Y": -0.88, "H": 0.5}, "Y's_neighbours_Å": "Si 1.70", "gap_at_Γ_eV": {"r²SCAN+rVV10": 3.54, "PBE0-D3(BJ)": 5.33}}, "atoms_about_M_at_the_top_Å": "Si(M) 0.00 0.00 0.00; O 1.14 0.45 -1.02; O -1.24 0.86 -0.55; O -0.65 -1.48 0.05; N(X) 0.60 0.25 1.70; H(H) 1.59 -0.49 1.39; F(Y) 2.16 -1.31 0.75; Si -2.76 0.34 -0.71; Si 0.80 1.93 2.13; N 0.65 2.91 0.74; Si -0.25 -0.59 3.12; N -0.10 -2.20 2.54; N 3.10 -1.07 -1.73; N -1.94 -0.04 3.23; N -0.33 2.07 3.35; Si 4.00 -1.17 -0.16; O 4.24 -0.01 0.95; O 4.11 -2.67 0.51", "rates": {"25 °C": {"log10_prefactor_per_s": 13.7, "log10_rate_once_there_per_s": 8.1, "log10_rate_at_1_bar_per_s": 5.9, "its_range_over_the_methods": [2.5, 5.9], "free_energy_of_reaction_eV": 0.03}, "400 °C": {"log10_prefactor_per_s": 12.9, "log10_rate_once_there_per_s": 10.5, "log10_rate_at_1_bar_per_s": 5.4, "its_range_over_the_methods": [3.9, 5.4], "free_energy_of_reaction_eV": 0.63}, "900 °C": {"log10_prefactor_per_s": 12.8, "log10_rate_once_there_per_s": 11.3, "log10_rate_at_1_bar_per_s": 5.4, "its_range_over_the_methods": [4.6, 5.4], "free_energy_of_reaction_eV": 1.41}}}}, {"cell": 3, "atoms_M_and_X": [105, 36], "chosen_for": "a low top", "outcome": "By DFT, the molecule splits at another bond first, so only these products are given, as DFT relaxed them from the potential's. M and X stay bonded in the products.", "over_the_free_gas_and_the_bare_film_eV": {"products": {"r²SCAN+rVV10": -0.9, "r²SCAN": -0.71, "rev-vdW-DF2": -0.72, "PBE0-D3(BJ)": -0.78}}, "r²SCAN+rVV10": {"zero-point_energies_to_add_eV": {"products": 0.12}, "bare_film": {"M's_neighbours_Å": "N 1.63, O 1.69, N 1.77, N 1.79", "X's_neighbours_Å": "Si 1.62, Si 1.63", "angles_at_X_from_M_degrees": [126], "distances_Å": {"M–X": 1.63}, "Bader_charges": {"M": 3.14, "X": -2.24}, "gap_at_Γ_eV": {"r²SCAN+rVV10": 3.21, "PBE0-D3(BJ)": 4.96}}, "products": {"distances_Å": {"M–X": 1.72, "M–Y": 1.76, "Y–H": 3.35, "X–H": 1.01}, "Bader_charges": {"M": 3.18, "X": -1.96, "Y": -0.88, "H": 0.42}, "Y's_neighbours_Å": "Si 1.76", "gap_at_Γ_eV": {"r²SCAN+rVV10": 3.87, "PBE0-D3(BJ)": 5.67}}, "atoms_about_M_in_the_products_Å": "Si(M) 0.00 0.00 0.00; O -1.43 0.60 -0.69; N(X) 0.38 0.45 1.62; F(Y) -1.02 -1.25 0.71; N 0.90 -1.32 -0.80; N 0.96 1.59 -0.65; H(H) 1.18 1.02 1.85; Si -0.91 0.69 2.68; Si -2.56 1.39 0.16; N -2.45 0.86 1.89; Si 1.72 2.83 0.25; O 0.75 3.21 1.52; O -1.08 -0.63 3.67; N -2.85 -2.67 -0.63; O 1.43 -1.43 3.48; O -0.42 -3.05 2.75; N -0.54 2.04 3.73; N 3.35 2.88 0.99; N 2.38 1.78 3.45; Si 0.98 2.06 4.55", "rates": {"25 °C": {"free_energy_of_reaction_eV": -0.35}, "400 °C": {"free_energy_of_reaction_eV": 0.24}, "900 °C": {"free_energy_of_reaction_eV": 1.01}}}}], "run_times": ["r²SCAN+rVV10 relaxation of the film alone, in VASP, 3 runs (110 atoms): 224 to 251 s each on 16 vCPUs (AMD EPYC, Intel Xeon).", "a search for the reaction's paths with the learned potential PET-MAD and D3(BJ), 3 runs (112 atoms): 4,704 to 5,486 s each on 8 vCPUs (AMD EPYC).", "r²SCAN+rVV10 search for the saddle and its two sides, in VASP, with the learned potential PET-MAD choosing the steps, 6 runs (112 atoms): 992 to 4,354 s each on 16 vCPUs (AMD EPYC, Intel Xeon).", "r²SCAN+rVV10 relaxation of the products, in VASP, with the learned potential PET-MAD choosing the steps, 7 runs (112 atoms): 100 to 225 s each on 16 vCPUs (AMD EPYC, Intel Xeon).", "single points in r²SCAN+rVV10, then rev-vdW-DF2, then r²SCAN, then PBE0-D3(BJ), in VASP, 20 runs (2 to 112 atoms): 238 to 1,808 s each on 16 vCPUs (AMD EPYC, Intel Xeon).", "r²SCAN+rVV10 vibrations of the reacting atoms, by finite differences, in VASP, 24 runs (110 to 112 atoms): 492 to 1,679 s each on 16 vCPUs (AMD EPYC, Intel Xeon).", "r²SCAN+rVV10 single points with no spin, opposed spins and as a triplet, in VASP, 12 runs (112 atoms): 356 to 1,358 s each on 16 vCPUs (AMD EPYC, Intel Xeon).", "r²SCAN+rVV10 relaxation of the film once the gas is taken out, in VASP, with the learned potential PET-MAD choosing the steps, 7 runs (110 atoms): 129 to 303 s each on 16 vCPUs (AMD EPYC, Intel Xeon).", "r²SCAN+rVV10 relaxation and vibrations of the free gas, in VASP (2 atoms): 341 s on 16 vCPUs (Intel Xeon)."]}